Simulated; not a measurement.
{"fragment": "Si2Cl6", "formula": "Si2Cl6", "covered_by": "iPr-amd*, 2 in the cell, or 1.3 a nm²", "abbreviations": {"iPr-amd": "N,N'-diisopropylacetamidinate, C8H17N2"}, "face": "CoSi₂(111)", "about": "Part of a network of reactions for the thermal atomic layer deposition of CoSi2 on itself. The slab was cut from the crystal at rev-vdW-DF2's lattice (a = 5.349 Å), and is 10.7 Å thick, with its lowest 50% of atoms held and Si outermost. In rev-vdW-DF2 it had the lowest surface energy of 18 endings of 9 low-index faces that aren't polar, each in its smallest cell, at chemical potentials midway between those of the film's equilibria with its two neighbouring solids. In rev-vdW-DF2's tests of this slab with Cl, CO and an adatom, a finer k-mesh than the energies' moved an energy of adsorption by up to 0.02 eV (1.6%), a wider cell (where the site was the same) by 0.01 eV (1.2%), and more held layers by 0.09 eV (7.5%), where the percentages are of those energies' mean size.", "method": "Plane-wave PAW DFT in our DFT code. rev-vdW-DF2 made the structures and vibrations, from starts that learned potentials proposed, and r²SCAN+rVV10, optB88-vdW and RPBE are single points on those structures. optB88-vdW is close kin to rev-vdW-DF2, so their agreement shows little. RPBE has no dispersion, so it binds large fragments too weakly, to the slab and to each other. A star marks what is adsorbed. Energies are electronic, with no zero-point energy unless they say so. PET-MAD ran with D3 dispersion. The slab is Co48Si96, with its lowest 72 atoms held, in a cell of 1.49 nm² by 32.5 Å, with a dipole correction. Its k-mesh is 2×2 shifted for structures and 3×3 shifted for energies, which are extrapolated from a Gaussian smearing of 0.2 eV. Each energy had a search for lower electronic states. rev-vdW-DF2's also tested for a magnet, and the other methods have spin only where it found one. In a bond or a structure the slab's atoms are marked (s) and the layer's (l), and z is from the slab's highest atom under the layer alone. Atoms count as bonded within 1.22 times the sum of their covalent radii plus 0.1 Å, and hollows of different stacking aren't told apart. Wavenumbers are with the slab held still, so by the reduced mass the stretch of a bond to one of its atoms is too low, by up to about half where that atom is much the lighter. The layer is held still too, so the stretch of a heavy atom's bond to one of its light atoms can be several times too low. The layer's copies are spectators, and whatever the equation names is added to them. Every structure has that same count, which stay whole on the slab but are arranged anew, and its energy is taken against the layer alone, as its own search arranged it, which needn't be the lowest way. What is added can squeeze the spectators into the rest of a small cell, which can cost more than on a wide face at this coverage. Only a metal atom that is added, bare or in a complex, may bond to spectators, and not if one of its ligands is their like. Any other bond to one counts as another species, and so as another step. Whether such a layer would form, or last at a process's temperature, isn't tested here.", "the_layer_alone_in_rev-vdW-DF2": {"copies_by_their_bonds": {"N to 1 Co; N to 1 Si": 2}}, "known_errors": ["Against 9 binding energies of H, O and small molecules on Ru, Rh and Ir, derived from measurements, the mean absolute error was 0.33 eV (29% of the mean size) in rev-vdW-DF2, 0.49 (43%) in r²SCAN+rVV10, 0.33 (29%) in optB88-vdW and 0.29 (25%) in RPBE. In rev-vdW-DF2, all of them were too strong. RPBE's error is mostly that of NH₃ and two alkanes, which it binds too weakly or not at all. In rev-vdW-DF2, 7 differences between them of over 0.2 eV (0.61 on average) were 25% off, and 100% had the right sign. So rev-vdW-DF2 missed our pass mark (0.2 eV and 25%, with differences under 50% off and 85% right in sign). Trends between faces are barely tested. No measured case had a halogen, a precursor or a large ligand, or was on Mo or a compound.", "That check is of clean faces. Among spectators only two values were checked, water's binding among O on Ru and CO's barrier to burning among O on Rh (with 0.44 of a layer, against the measured 0.5), and the mean absolute error was 0.18 eV (20% of the mean size) in rev-vdW-DF2, 0.33 (37%) in r²SCAN+rVV10, 0.18 (21%) in optB88-vdW and 0.27 (30%) in RPBE. These are too few for a pass.", "A lower arrangement may exist. A fragment that is no step's reactant has seldom had such a start.", "Of 161 random states and tops on covered faces, a search twice as long from another seed found one lower by over 0.1 eV for 29 (18%), by 1.12 eV at most, and only a higher one for 25. It found one for 1 of the 2 that had none.", "In 14 random cases with no spin in the narrower cells, VASP's r²SCAN+rVV10 gave the saddles' heights over their two ends within 0.008 eV of this program's on average (1.0% of their mean size), and 0.04 eV at worst."], "search": "The learned potential PET-MAD relaxed 56 starts, and then 32 changes to the lowest. The starts brought the free molecule down onto the layer or into a hole in it, or took its poses from the clean face, so a lower form may lie behind a barrier. Another learned potential relaxed the lowest again. DFT relaxed 4 of the proposed structures.", "reaction": "Si2Cl6(g) → Si2Cl6*", "its_energy_eV": {"covered": {"rev-vdW-DF2": -0.52, "r²SCAN+rVV10": -0.55, "optB88-vdW": -0.75, "RPBE": 0.35, "range": "1.10 eV, 203% of their mean size (0.23 eV without RPBE)", "signs": "differ, but only by RPBE's"}, "clean": {"rev-vdW-DF2": -0.49, "r²SCAN+rVV10": -0.51, "optB88-vdW": -0.65, "RPBE": 0.37}}, "rise_from_the_clean_face_eV": {"rev-vdW-DF2": -0.03, "r²SCAN+rVV10": -0.04, "optB88-vdW": -0.1, "RPBE": -0.03, "range": "0.07 eV, of values near zero (0.07 eV without RPBE)", "signs": "too near zero to tell"}, "in_rev-vdW-DF2": {"bonded": "it lies clear of the slab", "bonded_on_the_clean_face": "no bond to the slab", "bonds_to_the_slab_Å": "none, and the nearest contact is 3.81 Å", "own_bonds_Å": {"Cl1–Si2": 2.05, "Si2–Cl3": 2.06, "Si2–Cl4": 2.05, "Si2–Si5": 2.35, "Si5–Cl6": 2.05, "Si5–Cl7": 2.05, "Si5–Cl8": 2.05}, "bader_charge_e": -0.02, "bader_charges_e": {"Cl1": -0.72, "Si2": 2.16, "Cl3": -0.72, "Cl4": -0.72, "Si5": 2.13, "Cl6": -0.71, "Cl7": -0.72, "Cl8": -0.72}, "work_function_eV": {"the_layer_alone": 3.42, "with_it": 3.58}, "wavenumbers_cm-1": "9 14 24 27 31 38 43 63 76 116 119 127 164 168 195 199 228 328 431 558 565 570 576 592", "to_the_nearest_spectators_Å": ["Cl4–H(l) 2.91", "Cl4–H(l) 3.27"], "structure_Å": "Cl1 0.00 0.00 6.06; Si2 -1.61 -1.18 5.57; Cl3 -3.34 -0.26 6.20; Cl4 -1.65 -1.46 3.55; Si5 -1.48 -3.19 6.77; Cl6 -2.84 -4.53 6.03; Cl7 0.41 -3.99 6.67; Cl8 -1.91 -2.80 8.74; H(l) -1.18 -4.31 3.20; H(l) -4.71 -2.25 2.69"}, "notes": ["Some of the clean face's values are from a cell of another width."], "run_times": ["a search for a fragment's layers with the learned potential PET-MAD (279 atoms): 5,493 s on 16 vCPUs (AMD EPYC).", "anneals by molecular dynamics, and relaxations with a learned potential, and not DFT (198 atoms): 154 s on one shared H100.", "relaxations with a learned potential, and not DFT, 2 runs (198 to 206 atoms): 2 s each on one shared H100.", "rev-vdW-DF2 relaxation of a slab in our DFT code, 8 runs (198 to 206 atoms): 214 to 764 s each on 16 vCPUs (AMD EPYC, Intel Xeon).", "rev-vdW-DF2 single point on a slab in our DFT code, with a search for lower electronic states, 2 runs (198 atoms): 123 to 1,160 s each on 16 vCPUs (AMD EPYC, Intel Xeon).", "a search for a fragment's poses with the learned potential PET-MAD (152 atoms): 1,192 s on 16 vCPUs (Intel Xeon).", "a search for a fragment's poses among spectators with the learned potential PET-MAD (206 atoms): 936 s on 16 vCPUs (AMD EPYC).", "r²SCAN+rVV10 single point on a slab in our DFT code, with a search for lower electronic states (198 atoms): 424 s on 16 vCPUs (AMD EPYC).", "optB88-vdW single point on a slab in our DFT code, with a search for lower electronic states (198 atoms): 116 s on 16 vCPUs (AMD EPYC).", "RPBE single point on a slab in our DFT code, with a search for lower electronic states (198 atoms): 100 s on 16 vCPUs (AMD EPYC).", "rev-vdW-DF2 single point on a slab in our DFT code, with a search for lower electronic states (206 atoms): 428 s on 32 vCPUs (AMD EPYC).", "rev-vdW-DF2 force constants of an adsorbate by finite differences in our DFT code, 2 runs (206 atoms): 812 to 1,076 s each on 16 vCPUs (AMD EPYC, Intel Xeon).", "r²SCAN+rVV10 single point on a slab in our DFT code, with a search for lower electronic states (206 atoms): 221 s on 32 vCPUs (AMD EPYC).", "optB88-vdW single point on a slab in our DFT code, with a search for lower electronic states (206 atoms): 71 s on 32 vCPUs (AMD EPYC).", "RPBE single point on a slab in our DFT code, with a search for lower electronic states (206 atoms): 88 s on 32 vCPUs (Intel Xeon)."]}